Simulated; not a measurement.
{"formula": "Bi2WO6", "space_group": "Pca2_1", "property": "relaxed structure and ground state", "method": {"name": "AM05", "program": "VASP 6.6.1", "in_general": "The crystal is relaxed with density functional theory in VASP, a plane-wave PAW code, using AM05, a GGA functional, with spin. DFT starts from a learned potential's guess (PET-MAD or PET-OMat) where that lies near the starting structure, and from the starting structure too where the guess goes far. A few collinear magnetic orders are tried wherever a moment survives, and the relaxation keeps the starting symmetry unless such an order lowers it. All this is at 0 K, for perfectly ordered crystals, without zero-point energy, spin–orbit coupling, a Hubbard U or long-range dispersion forces. VASP gives the energies, forces and stresses, and our own optimiser moves the atoms and the cell, with the stress corrected for the finite cutoff.", "caveats": ["Spin–orbit coupling, which is left out, may narrow this gap. In our tests on 266 insulators with bismuth, pooled over methods from PBE and r²SCAN to hybrids and G₀W₀, it took 0.45 eV off the gap in the median, and up to 1.7."]}, "structure": {"cell": {"a": 5.486, "b": 16.656, "c": 5.513}, "sites": [["Bi", "4a", 0.0253, 0.0764, 0], ["Bi", "4a", 0.0254, 0.5764, 0.4966], ["W", "4a", -0.0009, 0.7501, 0.0395], ["O", "4a", 0.0835, 0.1439, 0.6148], ["O", "4a", 0.0847, 0.6441, 0.1116], ["O", "4a", 0.2368, 0.7721, 0.8245], ["O", "4a", 0.251, 0.2719, 0.8361], ["O", "4a", 0.237, 0.9997, 0.2821], ["O", "4a", 0.2371, 0.4997, 0.7786]], "relaxed_in": "AM05", "starting_structure": "a measured one from the Crystallography Open Database", "before_relaxation": {"space_group": "Pca2_1", "cell": {"a": 5.434, "b": 16.432, "c": 5.456}, "sites": [["Bi", "4a", 0.0141, 0.0747, 0], ["Bi", "4a", 0.0261, 0.5803, 0.488], ["W", "4a", 0.0016, 0.7512, 0.015], ["O", "4a", 0.045, 0.1388, 0.595], ["O", "4a", 0.071, 0.6435, 0.078], ["O", "4a", 0.205, 0.7651, 0.771], ["O", "4a", 0.212, 0.265, 0.848], ["O", "4a", 0.238, 0.999, 0.282], ["O", "4a", 0.241, 0.5032, 0.773]]}}, "values": {"volume_Å3_per_atom": 13.99, "density_g_per_cm3": 9.2, "band_gap_eV": 2.12, "least_direct_gap_eV": 2.12, "magnetic_order": "none"}, "measured": ["Measured at 296 K: a = 5.434 Å, b = 16.432 Å and c = 5.456 Å (Okudera et al., Acta Crystallographica B, 2018; COD 2108252). The relaxed volume is 3.4% larger. In the measured cell, the relaxed fractional coordinates put every atom within 0.30 Å of its measured place."], "notes_on_the_results": {"notes": ["Relaxed Bi₂WO₆: space group Pca2_1, 36 atoms in the primitive cell, 13.99 Å³ per atom, 9.20 g/cm³", "Neighbours: Bi1 and Bi2 have 6 O at 2.19 to 2.55 Å. W has 6 O (2 at 1.80, 2 at 1.87 and 2 at 2.17 Å) [WO₆ octahedron, uneven bonds, angles 81 to 100°]. O1 and O2 have 1 W at 1.87 Å and 2 Bi at 2.42 to 2.50 Å. O3 and O4 have 2 W (1 at 1.80 and 1 at 2.17 Å) (156 to 158° apart). O5 and O6 have 4 Bi at 2.19 to 2.55 Å. The shortest Bi–Bi distance is 3.70 Å, Bi–W 3.84 Å and W–W 3.88 Å.", "DFT ends in this structure both from the starting structure and from a learned potential's guess.", "Elemental O couldn't be calculated in AM05, so there is no formation energy.", "Magnetism: no moments survive from a start with parallel spins.", "Band gap (AM05): 2.12 eV, direct, at Γ. Spin–orbit coupling, which is left out, may narrow this gap. In our tests on 266 insulators with bismuth, pooled over methods from PBE and r²SCAN to hybrids and G₀W₀, it took 0.45 eV off the gap in the median, and up to 1.7."]}, "run_times": {"this_calculation": ["The learned potential PET-MAD, first guess at the structure, which DFT may not use (36 atoms): 10 s on 4 vCPUs (AMD EPYC).", "VASP, AM05 single point, 2 runs (36 atoms, 12 k-points, spin-polarised, light settings): 17 to 33 min each on 32 vCPUs (AMD EPYC).", "The learned potential PET-OMat, finite-difference Hessian to precondition DFT's relaxation, 4 runs (36 atoms): 14 to 18 s each on 4 vCPUs (AMD EPYC), summing to 62 s.", "VASP, AM05 relaxation, 4 runs (36 atoms): from 13 min (9 k-points, 10 steps) to 26 min (50 k-points, 3 steps) on 32 vCPUs, summing to 69 min.", "VASP, AM05 single point with band energies (36 atoms, 18 k-points, bands at 51 k-points): 19 min on 32 vCPUs (AMD EPYC).", "Together these used 73 vCPU-hours."]}}